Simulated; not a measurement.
{"formula": "C15H11BrF3NO2S", "space_group": "P2_1", "property": "refractive index and optical absorption", "method": {"name": "r²SCAN+rVV10 by independent particles, moved to HSE06's gap, without excitons, local fields, phonons or spin–orbit coupling", "program": "dft", "known_error": "In our tests on three crystals of molecules or rare-gas atoms the refractive index was 6 to 9% too high, partly because their relaxed cells are denser than the measured ones."}, "notes": ["Local fields, which are strong in a molecule or a molecular ion, would lower the index most along its bonds, and can halve the birefringence, though they hardly changed a carbonate's.", "The onsets rest on HSE06's gap, which is too narrow in such crystals, and leave out excitons, which lower a real edge and so take back much of that error, or reverse it. In our two tests, that gap lay 0.3 and 0.4 eV above the measured edge of absorption.", "Coordinates of k are in the reciprocal axes of the conventional cell.", "The remaining notes are on the crystal's structure and ground state.", "In a crystal of molecules, the gap in r²SCAN+rVV10 was typically 35 to 45% narrower than by G₀W₀ in our tests."], "values": {"refractive_index_at_long_wavelengths": 1.72, "electronic_permittivity": 2.97, "refractive_index_at_589_nm": 1.76, "refractive_index_at_589_nm_by_polarisation": {"perpendicular to the bc plane": 1.69, "along b": 1.71, "along c": 1.87}, "birefringence_at_long_wavelengths": 0.159, "birefringence_at_589_nm": 0.18, "abbe_number": 27, "onset_of_direct_absorption_at_1_per_μm_eV": 4.68, "onset_above_band_gap_eV": 0.02, "onset_of_direct_absorption_at_10_per_μm_eV": 4.73, "direct_absorption_at_589_nm_per_μm": 0, "efficiency_of_an_ideal_solar_cell_0.5_μm_thick_by_direct_absorption_percent": 0.0}, "structure": {"cell": {"a": 5.665, "b": 10.05, "c": 13.38, "beta": 100.89}, "sites": [["C", "2a", 0.0083, 0, 0.3414], ["C", "2a", 0.0335, 0.967, 0.1675], ["C", "2a", 0.0713, 0.3427, 0.8337], ["C", "2a", 0.0721, 0.0476, 0.253], ["C", "2a", 0.0961, 0.3748, 0.6583], ["C", "2a", 0.1414, 0.2955, 0.7458], ["C", "2a", 0.2598, 0.1619, 0.7431], ["C", "2a", 0.3194, 0, 0.0645], ["C", "2a", 0.3291, 0.1418, 0.6398], ["C", "2a", 0.3435, 0.3647, 0.259], ["C", "2a", 0.402, 0.3443, 0.5549], ["C", "2a", 0.3993, 0.7837, 0.5999], ["C", "2a", 0.4201, 0.3321, 0.4451], ["C", "2a", 0.4425, 0.8017, 0.7072], ["C", "2a", 0.4648, 0.7338, 0.3766], ["H", "2a", 0.0435, 0.0581, 0.4111], ["H", "2a", 0.1014, 0.2836, 0.9028], ["H", "2a", 0.1375, 0.0832, 0.7582], ["H", "2a", 0.1554, 0.1441, 0.2505], ["H", "2a", 0.2358, 0.7404, 0.5575], ["H", "2a", 0.3229, 0.7692, 0.7566], ["H", "2a", 0.3577, 0.0376, 0.6237], ["H", "2a", 0.3334, 0.6828, 0.4126], ["H", "2a", 0.3701, 0.7749, 0.3046], ["H", "2a", 0.4193, 0.1553, 0.8035], ["H", "2a", 0.4579, 0.4437, 0.5835], ["O", "2a", 0.0903, 0.0171, 0.0765], ["O", "2a", 0.1262, 0.1844, 0.5631], ["N", "2a", 0.1468, 0.3268, 0.5634], ["S", "2a", 0.1908, 0.3988, 0.3556], ["Br", "2a", 0.2031, 0.408, 0.1248], ["F", "2a", 0.344, 0.0606, 0.9787], ["F", "2a", 0.3767, 0.8709, 0.0577], ["F", "2a", 0.4802, 0.0521, 0.1411]], "relaxed_in": "r²SCAN+rVV10", "starting_structure": "a measured one from the Crystallography Open Database"}, "ground_state": {"method": "r²SCAN+rVV10", "program": "dft", "energy_above_hull_meV_per_atom": 357, "magnetic_order": "none"}, "notes_on_the_results": {"notes": ["Every transition is moved up by 0.80 eV, which makes the least direct gap 4.66 eV, as in HSE06. That is also its band gap.", "The transition across r²SCAN+rVV10's least direct gap, at the zone-boundary point k = (0.5, 0, 0), is forbidden or nearly so: its Kane energy 2|p|²/m is under 0.01 eV. The first transition at that point whose mean Kane energy is 1 eV or more lies 0.72 eV higher. But absorption is strong just above that gap, so the transition across the least direct gap doesn't describe the edge.", "Some polarisation reaches 1 per μm at 4.67 eV, and at 4.78 eV all of them do, a spread of 0.10 eV. The first polarisation lies nearly perpendicular to the ab plane and the last along a, 87° apart.", "Up to 12 eV, the mean ε₂, smoothed by 0.1 eV, has 5 peaks, of which the lowest in energy and the most prominent are 3.2 at 5.4 eV, 3.4 at 6.0 eV, 1.9 at 9.1 eV and 2.8 at 10.4 eV."]}, "run_times": {"this_property": ["HSE06 single point with band energies (68 atoms, 8 k-points, bands at 5 k-points): 61 s on 32 vCPUs (Intel Xeon).", "r²SCAN+rVV10 single point with independent-particle optics (68 atoms, 30 k-points, 296 bands, k·p interpolation between the k-points): 1.8 min on 16 vCPUs (Intel Xeon).", "r²SCAN+rVV10 single point with independent-particle optics (68 atoms, 30 k-points, 1 k-point for the optics, 106 empty bands): 62 s on 16 vCPUs (Intel Xeon).", "Together these used 77 vCPU-minutes."]}}